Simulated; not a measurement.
{"formula": "TiMnPt2", "space_group": "P4/mmm", "property": "optical response and colour of a metal", "method": {"name": "r²SCAN", "program": "dft", "known_error": "In our tests on 21 metals, its reflectance near 633 nm missed the measured one by 4 percentage points in the median, but by 19 to 28 in copper, TiN and AuAl₂, and in an earlier test by 38 in VN."}, "notes": ["The spectrum is that of independent particles, without local fields or spin–orbit coupling. The free electrons' damping isn't calculated, but taken as 0.1 eV. The transitions between bands are smeared by 0.1 eV, and their lifetimes, which would smooth peaks and dips, are left out.", "A reflectance is a flat surface's at normal incidence, and the colour is that of its mirror reflection in daylight. They and ε are means over polarisations. The film is free-standing and has that mean ε, and the sunlight is AM1.5G. The sphere is far smaller than the wavelength, and a value for a range is a mean over photon energy.", "These are the figures of the magnetic order that is given, and can change much with that order. The plasma energy and colour can be far off if the moments are false.", "The lowest plasmon is taken as the first energy at which ε₁ rises through zero with an ε₂ under 2, or under 5 if that zero is sharp. The strongest peak of energy loss can lie far higher. Over 8 eV ε₁ often grazes zero, so the plasmon can be many eV wide, and another zero could have counted. Its energy hasn't been tested against measurement.", "The remaining notes are on the crystal's structure and ground state.", "r²SCAN can give a metal moments that are too large, or that the real one lacks, and can choose the wrong order."], "structure": {"cell": {"a": 3.949, "c": 3.798}, "sites": [["Ti", "1a", 0, 0, 0], ["Mn", "1c", 0.5, 0.5, 0], ["Pt", "2e", 0, 0.5, 0.5]], "relaxed_in": "r²SCAN", "starting_structure": "a calculated one from the Open Quantum Materials Database"}, "values": {"unscreened_plasma_energy_of_free_electrons_eV": 4.17, "least_unscreened_plasma_energy_over_polarisations_eV": 3.8, "polarisation_of_plasmon_and_onset": "along c", "lowest_plasmon_eV": 11.39, "interband_onset_eV": null, "reflectance_percent": {"450 nm": 60, "550 nm": 63, "633 nm": 62, "650 nm": 62}, "permittivity_at_633_nm": {"ε1": 9.3, "ε2": 40}, "interband_ε2": {"0.5 eV": 20, "0.75 eV": 18, "1 eV": 18, "1.25 eV": 21, "1.5 eV": 29, "2 eV": 40, "3 eV": 18, "5 eV": 8.9}, "colour_CIELAB": {"L*": 83, "a*": -2, "b*": 3, "C*": 3}, "sunlight_absorbed_by_an_opaque_piece_percent": 42, "daylight_through_a_10_nm_film_percent": 11, "width_of_hyperbolic_range_eV": 0.0, "absorption_of_a_small_sphere_in_water_um2_per_um3": {"400 to 700 nm": 10, "700 to 1350 nm": 3.0}, "mean_interband_ε2_from_800_to_2500_nm": 20}, "ground_state": {"method": "r²SCAN", "program": "dft", "energy_above_hull_meV_per_atom": 18, "magnetic_order": "ferrimagnetic"}, "notes_on_the_results": {"notes": ["The free electrons' plasma energy is 4.17 eV (3.8 across c and 4.8 along c). The plasmon is given for light polarised along c, where the crystal conducts best. That polarisation's ε₁ first rises through zero at 0.94 eV, but with an ε₂ of 11 that is too damped to count as a plasmon. The lowest zero that is sharp, or has little loss, is the plasmon at 11.39 eV.", "Up to 8 eV, the mean ε₂ of the transitions between bands has a local peak of 41 at 1.9 eV. For light polarised along c, the ε₂ of the transitions between bands is already over 1 at 0.3 eV, the lowest energy that is looked at, so no onset is given. A clear window, in which it stays under 1 just above the plasmon, is looked for only where the plasmon lies under 5 eV.", "At 633 nm, depending on the polarisation, it reflects 63% across c and 61% along c, a contrast of 3 points by the unrounded values.", "The absorption of a small sphere of it in water has no strong, clear peak between 0.5 and 5 eV, but rises to 59 μm² per μm³ by 5 eV. The sphere's plasmon needs ε₁ near −3.5 and a small ε₂.", "From 2.99 eV to 3.79 eV, ε₁ is negative for one polarisation and positive for another, and that is the widest of several such stretches. But to count as hyperbolic it has to be larger in size than ε₂ in both, and no such range is 0.05 eV wide. Within that stretch it comes nearest at 3.20 eV, where ε is −5.1 + 17i across c and 3.8 + 14i along c."]}, "run_times": {"this_property": ["r²SCAN single point with independent-particle optics (4 atoms, 3,528 k-points, 39 empty bands, spin-polarised): 5.6 min on 4 vCPUs (AMD EPYC)."]}}